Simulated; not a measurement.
{"formula": "CdAu2F8", "space_group": "P4/mcc", "property": "lattice thermal conductivity", "of": {"temperature_K": 300}, "method": {"name": "the phonons' Boltzmann equation with three-phonon, four-phonon and isotope scattering, and wave-like tunnelling between branches, on forces from r²SCAN", "program": "The DFT code, phono3py 4.13 and FourPhonon 1.3, with our own scripts for the force constants", "known_error": "In our test of r²SCAN near 300 K on 7 crystals with such strongly damped phonons, it was typically a factor of 1.4 from the measured value, and mostly too low."}, "notes": ["The conductivity is a mean over directions, for the perfect lattice as it is at 0 K, whether or not that survives to this temperature.", "The force constants were fitted to the forces in 62 randomly displaced supercells, with Born charges found by perturbation theory with r²SCAN.", "The strongest bonds set the cubic forces' share, which says little of a loosely held atom.", "The carriers' medians are weighted by the heat that each mode carries, and that of the free path needn't be the product of the other two. These medians follow whichever modes still carry the heat, so more scattering can raise them.", "Branches are counted from the lowest at each wavevector.", "The phonons' mesh has 245 wavevectors, and a listed mode's share of the heat is that of all its equivalent wavevectors together. The modes nearest Γ also stand for the longer waves that the mesh misses, so their shares, and those of the lowest frequencies, depend on the mesh. The four-phonon rates are sampled at random, so the lifetime and share of a mode that is scattered mostly that way can be far off.", "Tunnelling between branches is in the conductivity, and is left out of the shares of the heat and of the medians.", "Wavevectors q are in the reciprocal axes of the conventional cell.", "The values leave out spin–orbit coupling.", "The remaining notes are on the crystal's structure and ground state.", "In our tests on compounds of Rh, Ir, Pd, Pt or Au with oxygen or a halogen, the gap in r²SCAN was typically 30 to 50% narrower than HSE06's, which may itself be too wide.", "With spin–orbit coupling a gap in r²SCAN is usually too narrow, so it needn't be nearer the real one than the gap without."], "caution": "Some of these results are doubtful; see the notes after them.", "values": {"conductivity_W_per_m_K": 1.5, "conductivity_by_axis_W_per_m_K": {"a": 1.3, "b": 1.3, "c": 1.9}, "isotopically_pure_conductivity_W_per_m_K": 1.5, "conductivity_in_100_nm_grains_W_per_m_K": 1.3, "conductivity_by_axis_within_one_100_nm_grain_W_per_m_K": {"a": 1.1, "b": 1.1, "c": 1.5}, "frequency_below_which_heat_is_carried_in_100_nm_grains_cm-1": {"50%": 40, "90%": 139}, "percent_of_heat_by_the_lowest_three_branches_in_100_nm_grains": 55, "lattice_thermal_diffusivity_mm2_per_s": 0.68, "isochoric_heat_capacity_MJ_per_m3_K": 2.25, "heat_carriers": {"median_free_path_nm": 16, "median_speed_km_per_s": 1.5, "median_lifetime_ps": 11, "percent_of_heat_capacity_that_carries_half_the_heat": 0.98}, "frequency_below_which_heat_is_carried_cm-1": {"50%": 31, "90%": 116}, "percent_of_heat_by_frequency_cm-1": {"0 to 25": 35, "25 to 50": 36, "50 to 75": 12, "75 to 100": 4, "100 to 125": 3, "125 to 150": 1, "150 to 175": 1, "175 to 200": 1, "200 to 225": 1, "over 225": 5}, "percent_of_heat_by_branch": {"1": 22, "2": 20, "3": 20, "4": 6, "5": 6, "6": 2, "7 to 66": 24}, "modes_that_carry_the_most_heat": [{"branch": 3, "at": "q = (1/7, 0, 0)", "equivalent_wavevectors": 4, "frequency_cm-1": 21, "speed_km_per_s": 2.5, "lifetime_ps": 26, "percent_of_heat": 5.2}, {"branch": 3, "at": "q = (0, 0, 1/5)", "equivalent_wavevectors": 2, "frequency_cm-1": 21, "speed_km_per_s": 3.3, "lifetime_ps": 38, "percent_of_heat": 4.7}, {"branch": 3, "at": "q = (1/7, 0, 1/5)", "equivalent_wavevectors": 8, "frequency_cm-1": 31, "speed_km_per_s": 2.8, "lifetime_ps": 12, "percent_of_heat": 4.6}, {"branch": 2, "at": "q = (1/7, 0, 1/5)", "equivalent_wavevectors": 8, "frequency_cm-1": 18, "speed_km_per_s": 1.8, "lifetime_ps": 23, "percent_of_heat": 3.6}, {"branch": 1, "at": "q = (1/7, 0, 1/5)", "equivalent_wavevectors": 8, "frequency_cm-1": 17, "speed_km_per_s": 1.6, "lifetime_ps": 27, "percent_of_heat": 3.5}, {"branch": 1, "at": "q = (1/7, 0, 0)", "equivalent_wavevectors": 4, "frequency_cm-1": 13, "speed_km_per_s": 1.6, "lifetime_ps": 42, "percent_of_heat": 3.5}, {"branch": 2, "at": "q = (1/7, 0, 0)", "equivalent_wavevectors": 4, "frequency_cm-1": 15, "speed_km_per_s": 1.8, "lifetime_ps": 27, "percent_of_heat": 2.9}, {"branch": 1, "at": "q = (1/7, 1/7, 1/5)", "equivalent_wavevectors": 8, "frequency_cm-1": 21, "speed_km_per_s": 1.5, "lifetime_ps": 22, "percent_of_heat": 2.3}], "heat_capacity_weighted_anharmonic_linewidth_percent_of_frequency": 4.4, "cubic_forces_at_classical_thermal_displacements_percent_of_harmonic": 17, "four_phonon_percent_of_heat_carrying_phonons_scattering": 17, "tunnelling_percent_of_conductivity": 19}, "structure": {"cell": {"a": 5.755, "c": 10.317}, "sites": [["Cd", "2a", 0, 0, 0.25], ["Au", "4e", 0, 0.5, 0], ["F", "16n", 0.1468, 0.3073, 0.1302]], "relaxed_in": "r²SCAN", "starting_structure": "a measured one from the Crystallography Open Database"}, "ground_state": {"method": "r²SCAN", "program": "dft", "energy_above_hull_meV_per_atom": 0, "magnetic_order": "none"}, "notes_on_the_results": {"notes": ["The conductivity would be 20% higher without four-phonon scattering, and unchanged in the relaxation-time approximation.", "Our own correction for the longest sound waves, which phono3py's mesh samples poorly, gives 12% of the conductivity.", "The grains' walls are taken to scatter every phonon. The conductivity in grains includes 0.29 W/(m K) of tunnelling, which was calculated again with the walls' scattering added to the modes' widths. The values by axis within one grain include tunnelling.", "Tunnelling isn't calculated again for the mean values without four-phonon scattering and with one isotope of each element, but is held at 0.29 W/(m K).", "By the fitted force constants, the lowest optical mode at Γ is 48 cm⁻¹, with 71% of its kinetic energy on F and 29% on Cd; and the lowest mode of the waves that double the cell, at M, is 27 cm⁻¹, moving the atoms mostly perpendicular to c, with 75% of its kinetic energy on Au and 25% on F. Under 40 cm⁻¹ the fit can be off by tens of cm⁻¹, and can hide a weak instability. A mode can be low because its atoms are heavy, so these shares needn't show which atom is held most loosely.", "At 300 K its phonons are strongly damped. Heat then also shifts their frequencies, which is left out, and can change the value by a third or more.", "A separate calculation of its harmonic spectrum, by frozen waves, found no imaginary mode at its own wavevectors.", "The remaining notes are on the crystal's structure and ground state.", "Learned potentials relaxed some other structures of this formula and put them higher, and DFT didn't calculate them, so one may still be lower."]}, "run_times": {"this_property": ["Drawing of randomly displaced supercells: 1 s on 4 vCPUs (Intel Xeon).", "r²SCAN single point, 52 runs: from 10 s (66 atoms, 4 k-points) to 34 s (110 atoms, 6 k-points) on 16 vCPUs (AMD EPYC), summing to 17 min.", "r²SCAN single point, 14 runs: from 15 s (66 atoms, 2 k-points) to 23 s (110 atoms, 1 k-point) on 4 vCPUs (AMD EPYC), summing to 4.8 min.", "r²SCAN DFPT permittivity and Born charges with their ground state (22 atoms, 75 k-points, further k-points of its own for the field's response): 29 s on 16 vCPUs (AMD EPYC).", "phono3py and FourPhonon, phonon Boltzmann transport with three-phonon scattering and randomly sampled four-phonon processes, after a fit of force constants to given forces (22 atoms, 245 three-phonon q-points): 3.6 min on 16 vCPUs (Intel Xeon).", "Together these used 5.9 vCPU-hours."]}}